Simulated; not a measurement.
{"formula": "RbOsF6", "space_group": "R-3", "property": "relaxed structure and formation energy", "method": {"name": "r²SCAN", "program": "dft", "known_error": "On oxides and halides in our tests, it missed measured formation enthalpies by 0.07 eV per atom and volumes by 1% on average. Its competing phases and elements may have used any of our builds. Put on one zero, their energies agreed within 0.13 meV per atom in nine of ten, but about one magnetic run in fifty ended in another state."}, "notes": ["A learned potential took the relaxation's first steps, and DFT finished it. No distortion of lower symmetry was looked for, except any that an order of spins or orbitals brings, so the crystal may be unstable against one.", "The values with spin–orbit coupling rest on a further run, with no atom moved and the spins started along c. All the others leave it out.", "The hull is built from a list of measured and predicted phases of these elements, in the same method. Most of those were relaxed by a learned potential and then loosely by DFT, which in a few left the potential's cell as it was.", "In our tests the cohesive energies of 22 transition metals missed by 0.4 eV per atom on average, and a compound carries its elements' errors in proportion.", "The formation energy is relative to bcc Rb, hcp Os and F₂ molecules.", "Its gap is called direct or indirect in the zone of the magnetic cell, which is twice as large as the crystal's primitive cell and folds its bands.", "With spin–orbit coupling a gap in r²SCAN is usually too narrow, so it needn't be nearer the real one than the gap without.", "The magnetic orders were compared without spin–orbit coupling, which is strong on Os, and can change which is lowest.", "r²SCAN can choose the wrong magnetic order, or give one to a crystal that really has none."], "caution": "Some of these results are doubtful; see the notes after them.", "structure": {"cell": {"a": 7.595, "c": 7.619}, "sites": [["Rb", "3a", 0, 0, 0], ["Os", "3b", 0, 0, 0.5], ["F", "18f", 0.0575, 0.223, 0.6468]], "relaxed_in": "r²SCAN", "before_relaxation": {"source": "a calculated one, made by putting other elements into a structure from the Materials Project or the Crystallography Open Database and relaxing it with the learned potential PET-OMat", "space_group": "R-3", "cell": {"a": 7.862, "c": 7.9}, "sites": [["Rb", "3a", 0, 0, 0], ["Os", "3b", 0, 0, 0.5], ["F", "18f", 0.0686, 0.2219, 0.6436]]}}, "values": {"formation_energy_eV_per_atom": -2.418, "energy_above_hull_meV_per_atom": 0, "cohesive_energy_eV_per_atom": 4.19, "band_gap_eV": 2.28, "gap_is_direct": true, "least_direct_gap_eV": 2.28, "density_g_per_cm3": 5.1, "volume_Å3_per_atom": 15.86, "magnetic_order": "antiferromagnetic", "kind_of_order_is_decided_in_this_method": true, "net_moment_μB_per_formula_unit": 0.0, "formation_energy_with_spin_orbit_eV_per_atom": -2.42, "band_gap_with_spin_orbit_eV": 1.82, "dimensions_of_bonding": 3, "is_polar": false, "nearest_neighbours_Å": {"Os–F": 1.89, "Rb–F": 2.95}, "neighbours": {"Rb": "12 F (6 at 2.95 and 6 at 3.09 Å) [RbF₁₂ cuboctahedron]", "Os": "6 F at 1.89 Å [OsF₆ octahedron]", "F": "1 Os at 1.89 Å and 2 Rb at 2.95 and 3.09 Å"}, "shortest_distances_of_other_pairs_Å": {"Rb–Os": 3.81}, "lowest_mixture_of_other_formulas": [{"formula": "Rb2OsF6", "space_group": "P-3m1", "share_of_atoms": 0.562, "formation_energy_eV_per_atom": -2.527, "structure_is_by_analogy": true}, {"formula": "OsF6", "space_group": "Pnma", "share_of_atoms": 0.438, "formation_energy_eV_per_atom": -1.898}], "energy_above_that_mixture_meV_per_atom": -166}, "notes_on_the_results": {"notes": ["Another structure of this formula, one built by analogy with a form of RbRuF₆, in space group R-3m, lies 5 meV per atom above the crystal, which counts as a tie, and its volume is about 4% larger.", "Without a U, the gap in r²SCAN of a compound with moments on an open d shell can be several times too narrow."]}, "run_times": {"relaxation_and_ground_state": ["The learned potential PET-MAD, first guess at the structure, which DFT may not use (8 atoms): 12 s on 4 vCPUs (AMD EPYC).", "r²SCAN single point, 10 runs: from 8 s (8 atoms, 54 k-points, light settings) to 34 s (8 atoms, 324 k-points, spin-polarised) on 4 vCPUs (Intel Xeon), summing to 3.0 min.", "r²SCAN single point (16 atoms, 162 k-points, spin-polarised): 6 s on 16 vCPUs (Intel Xeon).", "r²SCAN relaxation (8 atoms, 81 k-points, spin-polarised, 6 steps): 17 s on 4 vCPUs (Intel Xeon).", "r²SCAN single point with band energies, 2 runs (16 atoms, 162 k-points, spin-polarised): 8 s (bands at 21 k-points) and 15 s (bands at 41 k-points) on 16 vCPUs.", "r²SCAN single point with band energies (16 atoms, 3×3×3 k-mesh, bands at 8 k-points, spin-polarised): 17 s on 4 vCPUs (Intel Xeon).", "r²SCAN+SOC single point with band energies, 2 runs (16 atoms, 3×3×3 k-mesh): 4 s (bands at 8 k-points) and 5 s (with a search for the band edges over many further k-points) on 16 vCPUs (AMD EPYC).", "Together these used 25 vCPU-minutes."]}}